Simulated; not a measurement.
{"material": "Pm-3m ScRh₃(100) on Cmcm TiSi₂(010)", "family": "joints between two conductors", "design": {"substrate": "TiSi2 Cmcm", "film": "ScRh3", "fit": 1}, "method": "One abrupt interface between two stoichiometric slabs in vacuum, at 0 K, with the film strained to the substrate. Indices are on the axes of each space group's standard setting. Each crystal was relaxed beforehand in r²SCAN+rVV10 in VASP. The learned potential PET-MAD ranked its faces and endings, and with D3 chose the arrangement, and but for magnetic metals and some other magnets set the film's thinning and inner displacements and each slab's far face, which DFT holds as they are. r²SCAN+rVV10 in our DFT code (PAW, 480 eV, dipole correction) relaxed up to 6 Å on each side of the interface, and the same atoms of each slab alone, for up to three pairs of endings. The values are those of the pair with the highest work of separation less the cost of its two cuts, which is the potential's less what the bare slabs gain in DFT.", "check_against_measurements": {"summary": "The works were compared with published values for 30 pairs. The 6 pairs of solid elements, whose values rest on estimated surface energies, were 0.27 J/m² off (root mean square), but the 24 of a metal on a carbide, nitride or boride, mostly measured as liquid drops and then raised by 28% (the median by which the solid metals' calculated surface energies exceed their liquids' measured surface tensions), were 1.3 J/m² too high on average, and their differences hardly beat predicting none (1.15 against 1.26 J/m²). The work functions of 41 faces, nearly all of elements, were 0.31 eV off, and 0.11 eV too low on average. Works between other compounds, and the distance, are unchecked. About a fifth of the library was added after this comparison: most of its magnets, ordered alloys and semimetals, every crystal of over 24 atoms, and those with Pr, Nd or a noble gas.", "properties": {"work of separation": {"bar": "missed, with an error in a change of 1.18 J/m², against a bar of 0.45 and 1.44 for predicting no change", "least_change_taken_as_resolved": "1.45 J/m²"}, "contact potential": {"bar": "missed, with an error in a change of 0.41 eV, against a bar of 0.30 and 0.82 for predicting no change", "least_change_taken_as_resolved": "0.45 eV"}}}, "warnings": ["Nothing tests how far the two crystals would react in time, or whether this interface could be grown. Other faces, endings or oxygen contents can give very different values."], "substrate": {"formula": "TiSi2", "space_group": "Cmcm", "lattice_lengths_A": [3.522, 13.501, 3.563], "face": "(010)", "cells_in_the_ending": 1, "outer_planes_before_relaxing": "Si₂, Ti at 2.0 Å, Si at 2.6 Å", "on_the_relaxed_bare_face": "each element's outermost atom lies at a depth of 0.0 Å for Si and 2.1 Å for Ti", "bare_work_function_eV": 5.3}, "film": {"formula": "ScRh3", "space_group": "Pm-3m", "lattice_lengths_A": [3.891, 3.891, 3.891], "face": "(100)", "cells_in_the_ending": 1, "outer_planes_before_relaxing": "Rh₂, ScRh at 1.9 Å", "on_the_relaxed_bare_face": "each element's outermost atom lies at a depth of 0.0 Å for Rh and 1.8 Å for Sc", "note": "The lattice lengths are the unstrained crystal's, and the bare levels the strained film's.", "bare_work_function_eV": 4.92}, "fit": "4 cells of ScRh₃(100) on 5 of TiSi₂(010), with [001] along [201], in 62.8 Å² and 108 atoms; the film is strained by +2.4% and +1.2% in the plane and −2.0% along its normal", "values": {"work_of_separation_J_per_m2": 5.53, "shortest_distance_across_A": 2.28, "contact_potential_eV": -0.38}, "standard_errors": {"work_of_separation_J_per_m2": 0.16, "contact_potential_eV": 0.52}, "definitions": {"work_of_separation_J_per_m2": "The energy to part the interface into two relaxed slabs, with the film still strained.", "shortest_distance_across_A": "The shortest distance between an atom of the substrate and one of the film.", "contact_potential_eV": "The film's work function less the substrate's, on the bare faces that join.", "standard_errors": "Rough allowances for tied endings, a field in a slab, charge in r²SCAN's bands or a semimetal's gap on the k-mesh. They aren't statistical, and leave out the method's own error."}, "search": ["the learned potential PET-MAD, with D3's dispersion, relaxed 48 placings of 6 pairs of endings, and has a work of separation of 5.77 J/m² for this one", "TiSi₂ ends, before relaxing and in one cell of its face, in Si₂, Ti at 2.0 Å, Si at 2.6 Å", "ScRh₃ ends, before relaxing and in one cell of its face, in Rh₂, ScRh at 1.9 Å"], "other_endings": ["in the same DFT with TiSi₂ ending in Si, Ti at 0.6 Å, Si₂ at 2.6 Å, which ranks 0.19 J/m² behind: contact potential +0.66 eV and work of separation 5.22 J/m², with a bare work function of 4.26 eV for TiSi₂ and Rh–Si nearest across (its joined cell's furthest atom, of Rh, moved 1.05 Å)", "in the same DFT with TiSi₂ ending in Ti, Si at 0.6 Å, Si at 2.2 Å, Ti at 2.8 Å, which ranks 0.63 J/m² behind: contact potential +1.25 eV and work of separation 4.93 J/m², with a bare work function of 3.67 eV for TiSi₂ and Rh–Si nearest across (its joined cell's furthest atom, of Si, moved 1.65 Å; less sure, for a rearranged joined cell)", "another pair of endings ties with the first, in this ranking or in the potential's alone, so its values could have come first"], "bonding": "shortest distance across 2.28 Å (Rh–Si, the film's atom first); contacts within 1.17 times their covalent radii and 0.7 Å of both atoms' shortest: Rh–Si 46.2 per nm² at 2.28–2.80 Å", "structure": {"cell_A": [[-7.045, 3.563, 0.0], [-3.522, -7.127, 0.0], [0.0, 0.0, 35.84]], "symbols": "Ti Si Si Ti Si Si Ti Si Si Ti Si Si Ti Si Si Ti Si Si Ti Si Si Ti Si Si Ti Si Si Ti Si Si Ti Si Si Ti Si Si Ti Si Si Ti Si Si Ti Si Si Ti Si Si Ti Si Si Ti Si Si Ti Si Si Ti Si Si Sc Rh Rh Rh Sc Rh Rh Rh Sc Rh Rh Rh Sc Rh Rh Rh Sc Rh Rh Rh Sc Rh Rh Rh Sc Rh Rh Rh Sc Rh Rh Rh Sc Rh Rh Rh Sc Rh Rh Rh Sc Rh Rh Rh Sc Rh Rh Rh", "substrate_atoms": 60, "positions_from_the_learned_potential_A": [[-7.05, -2.67, 6.58], [-5.29, -0.89, 6.77], [-5.28, -2.67, 8.49], [-7.04, -0.89, 9.16], [-7.04, -2.67, 11.12], [-5.28, -0.89, 11.12], [-5.28, -2.67, 13.1], [-7.03, -0.89, 13.68], [-3.54, -2.68, 15.27], [-5.26, -0.91, 15.89], [-5.28, -2.47, 18.2], [-7.11, -0.9, 17.67], [-7.05, 0.89, 6.58], [-5.29, 2.67, 6.77], [-5.28, 0.89, 8.49], [-7.04, 2.67, 9.16], [-7.04, 0.89, 11.12], [-5.28, 2.67, 11.12], [-5.28, 0.89, 13.1], [-7.04, 2.67, 13.7], [-3.51, 0.89, 15.26], [-5.27, 2.65, 15.86], [-5.35, 0.81, 17.83], [-7.04, 2.67, 18.28], [-3.53, -2.67, 6.58], [-1.76, -0.89, 6.77], [-1.76, -2.67, 8.49], [-3.52, -0.89, 9.16], [-3.52, -2.67, 11.12], [-1.76, -0.89, 11.12], [-1.76, -2.67, 13.1], [-3.53, -0.89, 13.69], [-7.03, 0.89, 15.27], [-1.75, -0.88, 15.83], [-1.73, -2.69, 17.63], [-3.39, -0.9, 17.84], [-3.53, 0.89, 6.58], [-5.29, -4.45, 6.77], [-1.76, 0.89, 8.49], [-7.04, -4.46, 9.16], [-3.52, 0.89, 11.12], [-5.28, -4.45, 11.12], [-1.76, 0.89, 13.1], [-7.04, -4.45, 13.7], [-3.53, -6.24, 15.28], [-5.3, -4.44, 15.91], [-5.15, -6.27, 17.72], [-7.25, -4.38, 17.87], [-3.53, -6.24, 6.58], [-8.81, -0.89, 6.77], [-8.81, -2.67, 8.49], [-3.52, -4.46, 9.16], [-3.52, -6.24, 11.12], [-8.81, -0.89, 11.12], [-8.81, -2.67, 13.1], [-3.54, -4.46, 13.69], [-7.03, -2.67, 15.27], [-8.81, -0.88, 15.74], [-8.85, -2.62, 17.61], [-3.48, -4.4, 17.77], [-5.38, -2.57, 29.26], [-6.26, 0.1, 29.22], [-7.15, -1.68, 27.4], [-4.5, -0.79, 27.4], [-5.39, -2.57, 25.48], [-6.26, 0.1, 25.5], [-7.14, -1.65, 23.58], [-4.5, -0.81, 23.59], [-5.38, -2.64, 21.61], [-6.27, 0.12, 21.81], [-7.32, -2.4, 19.44], [-4.78, -0.55, 19.76], [-8.91, -0.78, 29.26], [-2.74, -1.68, 29.22], [-3.62, -3.46, 27.4], [-8.02, 1.0, 27.4], [-8.91, -0.78, 25.48], [-2.74, -1.68, 25.5], [-3.63, -3.51, 23.57], [-8.06, 0.99, 23.58], [-8.88, -0.78, 21.55], [-2.78, -1.71, 21.82], [-3.22, -2.79, 19.44], [-7.3, 0.65, 19.43], [-3.62, 1.0, 29.26], [-8.02, -3.46, 29.22], [-5.38, 1.88, 27.4], [-6.26, -4.35, 27.4], [-3.62, 1.0, 25.48], [-8.03, -3.46, 25.5], [-5.39, 1.88, 23.6], [-6.27, -4.33, 23.59], [-3.56, 1.05, 21.69], [-8.04, -3.4, 21.81], [-5.04, 2.22, 19.75], [-5.49, -4.57, 19.31], [-7.14, 2.78, 29.26], [-4.5, -5.24, 29.22], [-1.86, 0.1, 27.4], [-9.79, -2.57, 27.4], [-7.15, 2.78, 25.48], [-4.5, -5.24, 25.5], [-1.84, 0.12, 23.59], [-9.78, -2.55, 23.58], [-7.15, 2.74, 21.67], [-4.48, -5.27, 21.7], [-2.04, -0.25, 19.77], [-3.16, -6.03, 19.48]], "relaxed_positions_A": [[-7.05, -2.67, 6.58], [-5.29, -0.89, 6.77], [-5.28, -2.67, 8.49], [-7.04, -0.89, 9.16], [-7.04, -2.67, 11.12], [-5.28, -0.89, 11.12], [-5.28, -2.67, 13.1], [-7.03, -0.9, 13.68], [-3.55, -2.68, 15.29], [-5.27, -0.9, 15.88], [-5.27, -2.41, 18.25], [-7.12, -0.91, 17.67], [-7.05, 0.89, 6.58], [-5.29, 2.67, 6.77], [-5.28, 0.89, 8.49], [-7.04, 2.67, 9.16], [-7.04, 0.89, 11.12], [-5.28, 2.67, 11.12], [-5.28, 0.89, 13.1], [-7.04, 2.67, 13.68], [-3.52, 0.89, 15.29], [-5.28, 2.64, 15.86], [-5.32, 0.77, 17.9], [-7.01, 2.65, 18.14], [-3.53, -2.67, 6.58], [-1.76, -0.89, 6.77], [-1.76, -2.67, 8.49], [-3.52, -0.89, 9.16], [-3.52, -2.67, 11.12], [-1.76, -0.89, 11.12], [-1.76, -2.67, 13.1], [-3.53, -0.89, 13.7], [-7.04, 0.89, 15.27], [-1.76, -0.88, 15.83], [-1.72, -2.68, 17.62], [-3.39, -0.87, 17.89], [-3.53, 0.89, 6.58], [-5.29, -4.45, 6.77], [-1.76, 0.89, 8.49], [-7.04, -4.46, 9.16], [-3.52, 0.89, 11.12], [-5.28, -4.45, 11.12], [-1.76, 0.89, 13.1], [-7.03, -4.46, 13.71], [-3.52, -6.25, 15.27], [-5.29, -4.46, 15.9], [-5.13, -6.3, 17.75], [-7.32, -4.42, 17.97], [-3.53, -6.24, 6.58], [-8.81, -0.89, 6.77], [-8.81, -2.67, 8.49], [-3.52, -4.46, 9.16], [-3.52, -6.24, 11.12], [-8.81, -0.89, 11.12], [-8.81, -2.67, 13.1], [-3.54, -4.45, 13.7], [-7.03, -2.67, 15.29], [-8.82, -0.89, 15.72], [-8.85, -2.63, 17.6], [-3.47, -4.38, 17.81], [-5.42, -2.52, 29.27], [-6.29, 0.15, 29.23], [-7.18, -1.64, 27.41], [-4.53, -0.75, 27.41], [-5.42, -2.52, 25.5], [-6.3, 0.15, 25.52], [-7.16, -1.59, 23.57], [-4.54, -0.77, 23.59], [-5.41, -2.63, 21.6], [-6.3, 0.19, 21.84], [-7.35, -2.43, 19.45], [-4.72, -0.54, 19.91], [-8.94, -0.74, 29.27], [-2.77, -1.64, 29.23], [-3.65, -3.42, 27.41], [-8.06, 1.04, 27.41], [-8.94, -0.74, 25.5], [-2.77, -1.64, 25.52], [-3.66, -3.49, 23.57], [-8.11, 1.02, 23.59], [-8.9, -0.75, 21.53], [-2.85, -1.66, 21.86], [-3.17, -2.73, 19.46], [-7.26, 0.65, 19.4], [-3.65, 1.04, 29.27], [-8.05, -3.42, 29.23], [-5.42, 1.93, 27.41], [-6.29, -4.31, 27.41], [-3.66, 1.04, 25.5], [-8.06, -3.42, 25.52], [-5.43, 1.92, 23.61], [-6.29, -4.27, 23.61], [-3.54, 1.12, 21.74], [-8.08, -3.35, 21.85], [-5.11, 2.19, 19.9], [-5.44, -4.53, 19.27], [-7.18, 2.82, 29.27], [-4.53, -5.2, 29.23], [-1.89, 0.14, 27.41], [-9.82, -2.53, 27.41], [-7.18, 2.82, 25.5], [-4.53, -5.2, 25.52], [-1.87, 0.17, 23.63], [-9.81, -2.51, 23.6], [-7.22, 2.76, 21.69], [-4.49, -5.26, 21.71], [-2.04, -0.17, 19.86], [-3.16, -6.08, 19.47]], "largest_force_eV_per_A": 0.06}, "run_times": ["structure search with the learned potential PET-MAD and D3 (108 atoms): 190 s on 16 vCPUs (Intel Xeon).", "r²SCAN+rVV10 relaxation of a slab in our DFT code, 7 runs (48 to 108 atoms): 43 to 309 s each on 16 vCPUs (AMD EPYC, Intel Xeon).", "r²SCAN+rVV10 single point of a slab in our DFT code, 7 runs (48 to 108 atoms): 28 to 227 s each on 16 vCPUs (AMD EPYC, Intel Xeon)."]}